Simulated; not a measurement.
{"formula": "CaIn2SnBi2", "space_group": "Pmc2_1", "property": "optical response and colour of a metal", "method": {"name": "r²SCAN+rVV10", "program": "dft", "known_error": "In our tests on 21 metals, its reflectance near 633 nm missed the measured one by 4 percentage points in the median, but by 19 to 28 in copper, TiN and AuAl₂, and in an earlier test by 38 in VN."}, "notes": ["The spectrum is that of independent particles, without local fields or spin–orbit coupling. The free electrons' damping isn't calculated, but taken as 0.1 eV. The transitions between bands are smeared by 0.1 eV, and their lifetimes, which would smooth peaks and dips, are left out.", "A reflectance is a flat surface's at normal incidence, and the colour is that of its mirror reflection in daylight. They and ε are means over polarisations. The film is free-standing and has that mean ε, and the sunlight is AM1.5G. The sphere is far smaller than the wavelength, and a value for a range is a mean over photon energy.", "The lowest plasmon is taken as the first energy at which ε₁ rises through zero with an ε₂ under 2, or under 5 if that zero is sharp. The strongest peak of energy loss can lie far higher. Over 8 eV ε₁ often grazes zero, so the plasmon can be many eV wide, and another zero could have counted. Its energy hasn't been tested against measurement."], "structure": {"cell": {"a": 4.584, "b": 11.012, "c": 7.149}, "sites": [["Ca", "2a", 0, 0.0441, 0], ["In", "2a", 0, 0.3584, 0.2155], ["In", "2b", 0.5, 0.4561, 0.4815], ["Sn", "2b", 0.5, 0.1505, 0.7097], ["Bi", "2a", 0, 0.3357, 0.7807], ["Bi", "2b", 0.5, 0.1541, 0.2908]], "relaxed_in": "r²SCAN+rVV10", "starting_structure": "a calculated one from the Alexandria database"}, "values": {"unscreened_plasma_energy_of_free_electrons_eV": 3.39, "least_unscreened_plasma_energy_over_polarisations_eV": 2.59, "polarisation_of_plasmon_and_onset": "along b", "lowest_plasmon_eV": 11.37, "interband_onset_eV": null, "reflectance_percent": {"450 nm": 67, "550 nm": 67, "633 nm": 67, "650 nm": 67}, "permittivity_at_633_nm": {"ε1": -10, "ε2": 29}, "interband_ε2": {"0.5 eV": 76, "0.75 eV": 67, "1 eV": 55, "1.25 eV": 53, "1.5 eV": 43, "2 eV": 28, "3 eV": 14, "5 eV": 4.1}, "plasmonic_quality_−ε1/ε2_at_633_nm": 0.37, "colour_CIELAB": {"L*": 86, "a*": 0, "b*": 0, "C*": 1}, "sunlight_absorbed_by_an_opaque_piece_percent": 32, "daylight_through_a_10_nm_film_percent": 16, "width_of_hyperbolic_range_eV": 0.0, "absorption_of_a_small_sphere_in_water_um2_per_um3": {"400 to 700 nm": 11, "700 to 1350 nm": 3.0}, "mean_interband_ε2_from_800_to_2500_nm": 58}, "ground_state": {"method": "r²SCAN+rVV10", "program": "dft", "energy_above_hull_meV_per_atom": 109, "magnetic_order": "none"}, "notes_on_the_results": {"notes": ["The free electrons' plasma energy is 3.39 eV (3.1 along a, 4.2 along b and 2.6 along c). The plasmon is given for light polarised along b, where the crystal conducts best. That polarisation's ε₁ first rises through zero at 0.45 eV, but with an ε₂ of 124 that is too damped to count as a plasmon. The lowest zero that is sharp, or has little loss, is the plasmon at 11.37 eV.", "For light polarised along b, the ε₂ of the transitions between bands is already over 1 at 0.3 eV, the lowest energy that is looked at, so no onset is given. A clear window, in which it stays under 1 just above the plasmon, is looked for only where the plasmon lies under 5 eV.", "At 633 nm, by axis, ε is −5.9 + 28i along a, −21 + 27i along b and −4.3 + 30i along c. Depending on the polarisation, it reflects 63% along a, 75% along b and 63% along c, a contrast of 12 points.", "The absorption of a small sphere of it in water has no strong, clear peak between 0.5 and 5 eV, but rises to 106 μm² per μm³ by 5 eV. The sphere's plasmon needs ε₁ near −3.5 and a small ε₂.", "From 0.69 eV to 1.41 eV, ε₁ is negative for one polarisation and positive for another, and that is the widest of several such stretches. But to count as hyperbolic it has to be larger in size than ε₂ in both, and no such range is 0.05 eV wide. Within that stretch it comes nearest at 1.00 eV, where ε is 11 + 41i along a, −24 + 78i along b and 22 + 49i along c."]}, "run_times": {"this_property": ["r²SCAN+rVV10 single point with independent-particle optics (12 atoms, 168 k-points, 84-point k-mesh for the optics, 190 bands, k·p interpolation between the k-points): 60 s on 16 vCPUs (AMD EPYC)."]}}